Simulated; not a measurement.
{"formula": "InGaO3", "space_group": "P6_3/mmc", "property": "relaxed structure and ground state", "method": {"name": "AM05", "program": "VASP 6.6.1", "in_general": "The crystal is relaxed with density functional theory in VASP, a plane-wave PAW code, using AM05, a GGA functional, with spin. DFT starts from a learned potential's guess (PET-MAD or PET-OMat) where that lies near the starting structure, and from the starting structure too where the guess goes far. A few collinear magnetic orders are tried wherever a moment survives, and the relaxation keeps the starting symmetry unless such an order lowers it. All this is at 0 K, for perfectly ordered crystals, without zero-point energy, spin–orbit coupling, a Hubbard U or long-range dispersion forces. VASP gives the energies, forces and stresses, and our own optimiser moves the atoms and the cell, with the stress corrected for the finite cutoff."}, "values": {"volume_Å3_per_atom": 11.59, "density_g_per_cm3": 6.66, "band_gap_eV": 1.58, "least_direct_gap_eV": 1.83, "magnetic_order": "none"}, "structure": {"cell": {"a": 3.329, "c": 12.075}, "sites": [["In", "2a", 0, 0, 0], ["Ga", "2c", "1/3", "2/3", 0.25], ["O", "2b", 0, 0, 0.25], ["O", "4f", "1/3", "2/3", 0.0871]], "relaxed_in": "AM05", "starting_structure": "a measured one from the Crystallography Open Database", "before_relaxation": {"space_group": "P6_3/mmc", "cell": {"a": 3.31, "c": 12.039}, "sites": [["In", "2a", 0, 0, 0], ["Ga", "2c", "1/3", "2/3", 0.25], ["O", "2b", 0, 0, 0.25], ["O", "4f", "1/3", "2/3", 0.0861]]}}, "measured": ["Measured at an unlisted temperature: a = 3.310 Å and c = 12.039 Å (Shannon and Prewitt, Journal of Inorganic and Nuclear Chemistry 30, 1389, 1968; COD 4031807). The relaxed volume is 1.4% larger. In the measured cell, the relaxed fractional coordinates put every atom within 0.02 Å of its measured place."], "notes_on_the_results": {"notes": ["Relaxed InGaO₃: space group P6_3/mmc, 10 atoms in the primitive cell, 11.59 Å³ per atom, 6.66 g/cm³", "Neighbours: In has 6 O at 2.19 Å [InO₆ octahedron, angles 81 to 99°]. Ga has 5 O (3 at 1.92 and 2 at 1.97 Å) [GaO₅ trigonal bipyramid]. O1 has 3 Ga at 1.92 Å. O2 has 1 Ga at 1.97 Å and 3 In at 2.19 Å. The shortest In–In distance is 3.33 Å, Ga–Ga 3.33 Å and In–Ga 3.58 Å.", "Elemental O couldn't be calculated in AM05, so there is no formation energy.", "Magnetism: no moments survive from a start with parallel spins.", "Band gap (AM05): 1.58 eV, indirect, from a point near k = (0.25, 0, 0) to Γ. The least direct gap is 1.83 eV, at Γ. Here k is in the reciprocal axes of the conventional cell."]}, "run_times": {"this_calculation": ["VASP, AM05 single point, 2 runs (10 atoms): 37 s (243 k-points) and 52 s (72 k-points, spin-polarised, light settings) on 16 vCPUs (AMD EPYC).", "The learned potential PET-OMat, finite-difference Hessian to precondition DFT's relaxation (10 atoms): 9 s on 4 vCPUs (Intel Xeon).", "VASP, AM05 relaxation (10 atoms, 72 k-points, 3 steps): 55 s on 16 vCPUs (Intel Xeon).", "VASP, AM05 single point with band energies (10 atoms, 98 k-points, bands at 89 k-points): 65 s on 16 vCPUs (AMD EPYC).", "Together these used 56 vCPU-minutes."]}}